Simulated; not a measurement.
{"formula": "TiNi6Cu", "space_group": "P4/mmm", "property": "relaxed structure and formation energy", "method": {"name": "r²SCAN", "program": "our DFT code", "known_error": "On magnetic metals in our tests, it missed measured formation enthalpies by 0.08 eV per atom and volumes by 2% on average. Its competing phases and elements may have used any of our builds. Put on one zero, their energies agreed within 0.13 meV per atom in nine of ten, but about one magnetic run in fifty ended in another state."}, "notes": ["A learned potential took the relaxation's first steps, and DFT finished it. No distortion of lower symmetry was looked for, except any that an order of spins or orbitals brings, so the crystal may be unstable against one.", "The hull is built from a list of measured and predicted phases of these elements, in the same method. Most of those were relaxed by a learned potential and then loosely by DFT, which in a few left the potential's cell as it was.", "In our tests the cohesive energies of 22 transition metals missed by 0.4 eV per atom on average, and a compound carries its elements' errors in proportion.", "The states at the Fermi level are averaged over about 0.1 eV.", "A label such as Ni1 counts that element's sites, in the structure's order.", "The formation energy is relative to ω-Ti (lower in r²SCAN than its usual form), ferromagnetic fcc Ni and fcc Cu.", "Our list of phases has no other structure of this formula, so none was compared."], "caution": "Some of these results are doubtful; see the notes after them.", "structure": {"cell": {"a": 5.024, "c": 3.505}, "sites": [["Ti", "1a", 0, 0, 0], ["Ni", "2f", 0, 0.5, 0], ["Ni", "4k", 0.2529, 0.2529, 0.5], ["Cu", "1c", 0.5, 0.5, 0]], "relaxed_in": "r²SCAN", "before_relaxation": {"source": "a calculated one from the Alexandria database", "space_group": "P4/mmm", "cell": {"a": 5.076, "c": 3.549}, "sites": [["Ti", "1a", 0, 0, 0], ["Ni", "2f", 0, 0.5, 0], ["Ni", "4k", 0.2524, 0.2524, 0.5], ["Cu", "1c", 0.5, 0.5, 0]]}}, "values": {"formation_energy_eV_per_atom": -0.191, "energy_above_hull_meV_per_atom": 42, "cohesive_energy_eV_per_atom": 4.75, "band_gap_eV": 0.0, "states_at_fermi_level_per_eV_per_atom": 0.79, "unenhanced_sommerfeld_coefficient_mJ_per_K2_per_mol_of_atoms": 1.86, "density_g_per_cm3": 8.7, "volume_Å3_per_atom": 11.06, "magnetic_order": "ferromagnetic", "kind_of_order_is_decided_in_this_method": true, "net_moment_μB_per_formula_unit": 1.88, "dimensions_of_bonding": 3, "is_polar": false, "nearest_neighbours_Å": {"Ni–Cu": 2.48, "Ni–Ni": 2.48, "Ti–Ni": 2.51}, "neighbours": {"Ti": "12 Ni at 2.51 Å [cuboctahedron]", "Ni1": "8 Ni at 2.50 Å, 2 Ti at 2.51 Å and 2 Cu at 2.51 Å [cuboctahedron]", "Ni2": "2 Cu at 2.48 Å, 8 Ni (2 at 2.48, 4 at 2.50 and 2 at 2.54 Å) and 2 Ti at 2.51 Å [cuboctahedron]", "Cu": "12 Ni (8 at 2.48 and 4 at 2.51 Å) [cuboctahedron]"}, "shortest_distances_of_other_pairs_Å": {"Ti–Ti": 3.5, "Cu–Cu": 3.5, "Ti–Cu": 3.55}, "lowest_mixture_of_other_formulas": [{"formula": "TiNi3", "space_group": "P6_3/mmc", "share_of_atoms": 0.5, "formation_energy_eV_per_atom": -0.465, "structure_is_from": "the Materials Project"}, {"formula": "Ni", "share_of_atoms": 0.375}, {"formula": "Cu", "share_of_atoms": 0.125}], "energy_above_that_mixture_meV_per_atom": 42}, "repeats": [{"of": "relaxation and ground state", "report": ["VASP relaxed TiNi₆Cu again in r²SCAN, from our DFT code's structure but with its own starting spins, with VASP's own PAW files and energies of the elements. Our DFT code's values are in brackets.", "It has space group P4/mmm, with a = 5.020 Å (5.024 Å), c = 3.505 Å (3.505 Å), and no atom shifted by more than 0.001 Å within the cell.", "Formation energy: −0.191 eV per atom (−0.191).", "Volume: 11.04 Å³ per atom (11.06).", "Gap: 0.00 eV (0.00).", "Net moment: 1.93 μB per formula unit (1.88).", "Largest site moment: 0.41 μB (0.40).", "Magnetism: ferromagnetic, with a net moment of 1.93 μB per formula unit (μ₀M = 0.254 T). The moments within atomic spheres, whose radii are about 0.4 of each atom's shortest bond and so grow with it, are Ti −0.18, Ni1 0.41, Ni2 0.39, Cu 0.04 μB. DFT often gives a metal weak moments that the real one lacks, so these may not be real.", "This is the lowest state found from 17 collinear starts. On the structure relaxed from parallel spins, rougher runs with fewer k-points give the states these energies in meV per Ni, by the share of pairs that are opposed: parallel, 0; none of Ni1–Ni1 at 3.51 Å and 1/3 of Ni2–Ni2 at 3.51 Å (no moment on Ti and 0.2 μB on only 2/3 of the Ni), +22; 2/3 of Ni2–Ni2 at 3.51 Å (no moment on Ti and 0.2 μB on only 2/3 of the Ni), +22. With each relaxed and with the full k-points, the best other state lies 22 meV per Ni higher. The list leaves out further states, from +24 up."], "run_times": {"this_calculation": ["The learned potential PET-OMat, finite-difference Hessian to precondition DFT's relaxation, 2 runs: 6 s (8 atoms) and 9 s (16 atoms) on 4 vCPUs (AMD EPYC)."]}}], "notes_on_the_results": {"notes": ["The relaxed crystal is itself among the listed phases, one from Alexandria.", "DFT often gives a metal weak moments that the real one lacks, so this one's may not be real."]}, "run_times": {"relaxation_and_ground_state": ["The learned potential PET-OMat, first guess at the structure, which DFT may not use (8 atoms): 6 s on 4 vCPUs (AMD EPYC).", "Our DFT code, r²SCAN single point, 10 runs: from 10 s (8 atoms, 175 k-points, spin-polarised) to 72 s (16 atoms, 256 k-points, spin-polarised, light settings) on 4 vCPUs (AMD EPYC), summing to 4.1 min.", "Our DFT code, r²SCAN single point (8 atoms, 504 k-points, spin-polarised, light settings): 14 s on 16 vCPUs (AMD EPYC).", "Our DFT code, r²SCAN relaxation (8 atoms, 432 k-points, spin-polarised, 5 steps): 10 s on 16 vCPUs (AMD EPYC).", "Our DFT code, r²SCAN single point, 7 runs (16 atoms, spin-polarised): from 44 s (490 k-points) to 14 min (256 k-points, light settings) on 16 vCPUs (AMD EPYC), summing to 33 min.", "Our DFT code, r²SCAN single point, 3 runs (16 atoms, 256 k-points, spin-polarised, light settings): 1.8 to 2.8 min each on 4 vCPUs (AMD EPYC), summing to 6.9 min.", "Our DFT code, r²SCAN single point with band energies (8 atoms, 980 k-points, bands at 249 k-points, spin-polarised): 27 s on 16 vCPUs (AMD EPYC).", "Together these used 9.8 vCPU-hours."]}}